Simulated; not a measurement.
{"property": "core-level binding energies and their shifts (XPS)", "surface": "bare Ru(0001)", "species": "HCHO (formaldehyde), adsorbed whole. Its C is bonded to 1 Ru of the surface; its O is bonded to 2 Ru of the surface.", "structure_from": "r²SCAN+rVV10 in our DFT code relaxed it, after a search with a learned potential. It's the lowest structure found in which the adsorbate stays whole, and its reactions, which may lead lower, weren't searched for. In that functional it lies at -1.59 eV from the clean slab and the free adsorbate.", "series": ["Core levels after adsorption of aldehydes and ketones on bare Ru(0001), changing the groups on the carbonyl", "Core levels after adsorption of HCHO on the close-packed faces of bare metals, changing the metal", "Core levels after adsorption of HCHO on the metals, nitrides and oxides that meet in selective deposition, changing the surface", "Core levels after adsorption of HCHO on Ru(0001), changing how the surface is ended"], "slab": "The slab was cut from the bulk crystal, with 4 atomic layers. The lowest 2 are held at the bulk's places. Here its cell has 64 Ru, C, O and 2 H in all, on 1.01 nm², which makes 0.99 of the added species per nm².", "definition": "A binding energy is the energy that takes one electron out of that atom's core shell, with the other electrons relaxed and the nuclei held, as in the main line of an X-ray photoelectron spectrum (XPS). It counts from the Fermi level. For a shift from a gas, the clean face's work function is added. A shift is this line less the other, so that a positive one is a higher binding energy. Its initial-state part is the change in the depth of the shell's Kohn–Sham level without a hole, and its final-state part is the rest, which is negative where the hole is better screened. Satellites, multiplets and vibrations are left out.", "method": "Plane-wave PAW DFT in VASP 6.6.1, in r²SCAN, RPBE and PBEsol, all on that one structure, with a cutoff of 450 eV, real-space projectors, Gaussian smearing of 0.15 eV, a shifted 3×3 mesh, and the Coulomb kernel cut off across the vacuum. The PAW files are Ru, C, O and H. Each energy is the difference of two self-consistent total energies, with and without the hole (ΔSCF). The hole is spherical and has no spin, and the rest of the core is frozen. The runs have no spin. The electron goes to the Fermi level. Our own classical correction, for a charge and its mirror image with the calculated dipole, takes out the repulsion of the hole's periodic images. Charges are Bader's, from critic2, and count the hole's own. They're only a rough guide to a shift, since a hole makes its atom's basin swell, and the border between two atoms of one element moves easily. So a species' gain of Bader electrons overstates what the hole draws from the slab, most of all where its atom is bonded to the surface. A bond here is a distance within about 0.4 Å of the sum of two covalent radii.", "scale": "The calculation gives only differences, so each functional is made to match one measured line of each element, which no shift depends on: O 1s at 539.9 eV in H2O gas (as given by Ozaki et al., 2016); C 1s at 290.84 eV in CH4 gas (as given by Wang and Chong, 2025); Ru 3d5/2 at 280 eV from the Fermi level in ruthenium (as given by the X-Ray Data Booklet).", "known_errors": "Our lab check was on faces of metals, clean and with atoms or small molecules. r²SCAN missed 19 measured shifts of the substrate's own top atoms by 0.07 eV on average, or 20% of their mean size (RPBE by 0.06 eV and PBEsol by 0.06 eV), and by 0.1 at most, and had the right sign in 15 of the 15 of 0.2 eV or more. It missed 34 binding energies by 0.20 eV on average, or 0.05% (RPBE by 0.26 eV and PBEsol by 0.27 eV), and by 0.7 at most. In a change of those from one species or surface to another it missed by 0.29 eV, or 23% of the changes' mean size. That met our own marks. On the molecules by which we chose the PAW files, r²SCAN's shifts differed on average from those of all-electron PySCF, whose whole core relaxes, by 0.03 eV for O (2%; 8 molecules; 0.05 eV in the final-state part alone), 0.05 eV for C (1%; 10 molecules; 0.03 eV in the final-state part alone) and 0.34 eV for Ru (5%; 3 molecules; 0.07 eV in the final-state part alone). In tests on Al, Cu or Ru, a line moved by 0.02 eV on average and 0.07 at most with the holes twice as far apart, at the same coverage (6 holes, in PBEsol); by 0.01 eV on average and 0.02 at most with a finer k-mesh (6 holes, in PBEsol); by 0.04 eV on average and 0.14 at most with a cutoff of 600 eV and exact projectors (6 holes, in r²SCAN). At the top of a tall species the holes' distance moved one by 0.11 eV. No thicker slab of a metal was tested. No shift of a surface species from a free molecule was checked against measurements, and such a one also has the error of the face's vacuum level. The lines are for this coverage, and include the field of the species in the other cells. In three PBEsol tests outside metals, a quarter of the coverage moved a line by 0.14 to 0.37 eV, or 14 to 27% of the species' change to the vacuum level. A line also depends on its structure: bonds 0.02 Å shorter moved one molecule's Hf 4f by 0.22 eV.", "substrate": {"about": "Its own lines are of a hole in a supercell of 96 atoms of the bulk crystal, at the slab's calculated lattice. The scales' crystals have lattices of their own, so even a pure metal's line can differ a little from the one that sets its scale.", "binding_energy_eV": {"Ru 3d5/2": {"r²SCAN": 279.99, "RPBE": 280.0, "PBEsol": 279.99}}, "clean_face's_work_function_eV": {"r²SCAN": 5.05, "RPBE": 4.87, "PBEsol": 5.17}, "work_function_with_the_species_in_r²SCAN_eV": 4.9}, "lines": [{"line": "O 1s", "atom": "O1", "which_is": "O in HCHO, bonded to C, and to 2 Ru of the surface", "atoms_like_it_with_itself": 1, "bond_lengths_ang": {"C": [1.4], "surface Ru": [2.12, 2.12]}, "height_over_the_clean_face's_outermost_heavy_atom_ang": 1.7, "binding_energy_eV": {"r²SCAN": 530.55, "RPBE": 530.66, "PBEsol": 530.84}, "shifts": [{"from": "free HCHO's O bonded to C", "eV": {"r²SCAN": -3.85, "RPBE": -3.94, "PBEsol": -3.59}, "initial-state_part_in_r²SCAN_eV": 1.15, "final-state_part_in_r²SCAN_eV": -5.0}], "in_r²SCAN": {"bader_charge_without_and_with_the_hole_e": [-1.01, -0.7], "species'_gain_of_bader_electrons_with_the_hole": 0.74, "correction_for_the_hole's_images_already_included_eV": 0.0}}, {"line": "C 1s", "atom": "C2", "which_is": "C in HCHO, bonded to 2 H and O, and to Ru of the surface", "atoms_like_it_with_itself": 1, "bond_lengths_ang": {"H": [1.1, 1.1], "O": [1.4], "surface Ru": [2.12]}, "height_over_the_clean_face's_outermost_heavy_atom_ang": 2.0, "binding_energy_eV": {"r²SCAN": 284.17, "RPBE": 284.24, "PBEsol": 284.29}, "shifts": [{"from": "free HCHO's C bonded to 2 H and O", "eV": {"r²SCAN": -5.42, "RPBE": -5.37, "PBEsol": -5.12}, "initial-state_part_in_r²SCAN_eV": -0.8, "final-state_part_in_r²SCAN_eV": -4.62}], "in_r²SCAN": {"bader_charge_without_and_with_the_hole_e": [0.31, -0.56], "species'_gain_of_bader_electrons_with_the_hole": 0.78, "correction_for_the_hole's_images_already_included_eV": -0.01}}, {"line": "Ru 3d5/2", "atom": "Ru3", "which_is": "surface Ru bonded to 9 Ru, and to O of the species", "atoms_like_it_with_itself": 2, "bond_lengths_ang": {"Ru": "2.59 to 2.76", "species O": [2.12]}, "height_over_the_clean_face's_outermost_heavy_atom_ang": 0.0, "binding_energy_eV": {"r²SCAN": 279.8, "RPBE": 279.8, "PBEsol": 279.82}, "shifts": [{"from": "the substrate's own line", "eV": {"r²SCAN": -0.2, "RPBE": -0.19, "PBEsol": -0.17}, "initial-state_part_in_r²SCAN_eV": -0.12, "final-state_part_in_r²SCAN_eV": -0.08}], "in_r²SCAN": {"bader_charge_without_and_with_the_hole_e": [0.16, -0.13], "correction_for_the_hole's_images_already_included_eV": 0.0}}, {"line": "Ru 3d5/2", "atom": "Ru4", "which_is": "surface Ru bonded to 9 Ru, and to C of the species", "atoms_like_it_with_itself": 1, "bond_lengths_ang": {"Ru": "2.61 to 2.75", "species C": [2.12]}, "height_over_the_clean_face's_outermost_heavy_atom_ang": 0.0, "binding_energy_eV": {"r²SCAN": 279.59, "RPBE": 279.61, "PBEsol": 279.61}, "shifts": [{"from": "the substrate's own line", "eV": {"r²SCAN": -0.4, "RPBE": -0.38, "PBEsol": -0.38}, "initial-state_part_in_r²SCAN_eV": -0.38, "final-state_part_in_r²SCAN_eV": -0.02}], "in_r²SCAN": {"bader_charge_without_and_with_the_hole_e": [0.07, -0.25], "correction_for_the_hole's_images_already_included_eV": 0.0}}], "agreement_of_the_functionals": {"shifts_whose_sign_they_agree_on": 4, "shifts_whose_sign_they_disagree_on": 0, "their_mean_span": "0.17 eV, or 7% of the shifts' mean size"}, "clean_face's_top_atoms'_binding_energies_in_r²SCAN_eV": ["Ru bonded to 9 Ru, 0.0 Å deep: 279.65", "Ru bonded to 12 Ru, 2.0 Å deep: 280.16"], "structure": {"about": "In Å, with z along the outward normal. The atoms with lines are numbered, and the rest of the species and the slab's nearest atoms follow.", "cell_ang": [[10.788, 0.0, 0.0], [-5.394, 9.343, 0.0], [0.0, 0.0, 19.0]], "atoms": ["O1 0.00 0.00 0.00", "C2 0.00 1.37 0.29", "Ru3 -1.33 -0.15 -1.65", "Ru4 0.00 2.26 -1.64", "H 0.90 1.65 0.84", "H -0.91 1.66 0.84", "Ru 1.32 -0.15 -1.65", "Ru -1.36 -1.68 -3.74", "Ru -1.34 2.99 -3.76", "Ru -2.70 0.65 -3.74", "Ru 0.00 0.66 -3.75", "Ru 1.35 2.99 -3.76", "Ru 1.34 4.55 -1.70", "Ru -1.35 4.55 -1.70", "Ru -2.71 -2.47 -1.69", "Ru -0.01 -2.51 -1.71", "Ru -4.04 -0.13 -1.69", "Ru 2.72 2.23 -1.70", "Ru -2.73 2.23 -1.70"]}, "run_times": ["the ground state of a slab in VASP, in PBEsol and then RPBE and then r²SCAN (68 atoms): 1,171 s on 16 vCPUs (AMD EPYC).", "a core hole of a slab in VASP, in PBEsol and then RPBE and then r²SCAN, 4 runs (68 atoms): 1,341 to 1,690 s each on 16 vCPUs (AMD EPYC, Intel Xeon)."]}